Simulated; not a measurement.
{"step": "Si• + HCl → Si–Cl + H", "site": "a dangling bond on Si, backed by two O and one Si", "place": "1.4 Å into the amorphous SiO₂ from interface 1, strained Si₀.₇₅Ge₀.₂₅(110) under SiO₂", "stack": "SiO₂ on strained Si₀.₇₅Ge₀.₂₅(110)", "series": ["a molecule that passivates one dangling bond and frees an H atom (at H123, a dangling bond on Si, backed by two O and one Si) in a stack of SiO₂ on strained Si₀.₇₅Ge₀.₂₅(110), by the molecule", "the step X• + HCl → X–Cl + H (X is the site's own atom), at the dangling bonds in a stack of SiO₂ on strained Si₀.₇₅Ge₀.₂₅(110)", "X• + HCl → X–Cl + H (X is the site's own atom), at the dangling bond that H123 leaves in a stack of SiO₂ on Si(110), and in stacks of the same bonding, by the channel's share of Ge"], "model": "The clean cell has 231 atoms and is 10.9 × 11.5 Å in the plane. It repeats 19 Å of Si₀.₇₅Ge₀.₂₅ and 12 Å of amorphous SiO₂, with no vacuum. In the plane the Si₀.₇₅Ge₀.₂₅ has r²SCAN's lattice constant of Si (a = 5.444 Å). The alloy has its share of Ge in each plane, at random, but its atoms that bond to the film's anions are all Si, and so are those that bear H. Its band edges are those of a 16-atom cell, which in r²SCAN lay within 0.06 eV (about 10% of the gap) of the mean of six random 64-atom ones. The film is one small, fully bonded network of about 2.3 g/cm³, which stands in for the glass. The channel's atoms with one, two and three bonds to O number 10, 1 and 0 at interface 1, and 10, 0 and 0 at interface 2. The cell has the bonds of a model of SiO₂ on Si(110). That is one of 48 networks that were annealed by switching bonds under a model of springs, with six H atoms on chosen sorts of site. The learned potential PET-MAD relaxed the lowest, and r²SCAN chose among eight for a low energy, a clean gap, a small field in the channel and a usual density. The cell was aged until 47 anneals and pushes with PET-MAD proposed nothing that r²SCAN put 0.01 eV lower. r²SCAN then relaxed its atoms and its period. A real interface has many local structures, and this is only one.", "method": "Plane-wave PAW DFT in our DFT code, with waves that fade out about a cutoff of 510 eV and end at 561, the one k-point (¼, ¼, ¼) and 0.01 eV of Gaussian smearing. A model of springs sketched routes for this step, with its possible partners and the sides from which they meet. PET-MAD and another learned potential followed those, and proposed 3 routes. The meta-GGA r²SCAN took a single point at each one's top, and relaxed the ends of each, with all atoms free in a fixed lattice. It ran a climbing-image nudged elastic band of five inner images on 2 of them, and the one with about the lowest top is given, with a preference for the named bonds and for low ends. The screened hybrid HSE06 then relaxed that route's ends and band again. The values in the double range-separated hybrid HISS and the long-range corrected hybrid LC-ωPBE are single points on HSE06's structures. The values in r²SCAN+rVV10 and the GGA RPBE are single points on r²SCAN's structures. The periodic images of each stage's fitted dipole are removed by this study's own model of layered dielectrics. Every functional's start, top and end were solved with a search for lower electronic states. This is one step at one site of one model, and another mechanism can be lower. The energies have no vibrations, tunnelling or temperature.", "known_errors": "Against 10 measured activation energies of H₂'s reaction with dangling bonds and of the H's loss, with zero-point terms, HSE06 was 0.35 eV off on average (16% of their size). That missed our marks, but beat predicting no change between like cases. The others' mean misses were: HISS 0.36 eV (17%), r²SCAN 0.39 eV (18%). At the Si and Ge of a channel, its barriers counted from H₂ in the gas were on average 0.33 eV too low (21%), and its energies to free an H atom 0.48 eV too high (18%). Some of the measured barriers count from H₂ dissolved in the oxide, which could move that first error by 0.1 eV (6%) either way. Those are all in Si, SiGe, SiC or SiO₂, and no other material's, passivant's or step's energy was checked. In 162 cases drawn at random, a wider search from another seed found a top over 0.1 eV lower in r²SCAN for 11, by up to 1.05 eV (65% of its barrier). In 124 cases, VASP's r²SCAN barrier on the same structures differed by 0.01 eV on average (0.9%). A site alone was relaxed once from the clean stack's structure, with no search for lower forms. ", "conventions": "The reaction energy is the end's less the start's. Each is this route's own local minimum, with the reactants or the products side by side, and their lowest form can lie well under it. Atoms keep their numbers in the clean stack, but for added ones and the site's own H, which follow those, and z runs across the layers. Each near atom is given in one periodic image, so a bond may cross the cell's edge. An IAO charge is an atom's charge in our DFT code's intrinsic atomic orbitals.", "bonds_in_HSE06": {"broken": ["Cl232–H233"], "formed": ["Si122–Cl232"]}, "barrier_eV": {"HSE06": 0.64, "HISS": 0.77, "LC-ωPBE": 0.86, "r²SCAN": 0.57, "r²SCAN+rVV10": 0.58, "RPBE": 0.49}, "reverse_barrier_eV": {"HSE06": 0.68, "HISS": 0.9, "LC-ωPBE": 1.08, "r²SCAN": 0.61, "r²SCAN+rVV10": 0.62, "RPBE": 0.34}, "reaction_energy_eV": {"HSE06": -0.04, "HISS": -0.13, "LC-ωPBE": -0.22, "r²SCAN": -0.04, "r²SCAN+rVV10": -0.05, "RPBE": 0.14}, "eV over the neutral dangling bond alone and HCl in the gas": {"start": {"HSE06": 0.69, "HISS": 0.59, "LC-ωPBE": 0.66, "r²SCAN": 0.43, "r²SCAN+rVV10": 0.13, "RPBE": 1.29}, "top": {"HSE06": 1.33, "HISS": 1.36, "LC-ωPBE": 1.52, "r²SCAN": 1.0, "r²SCAN+rVV10": 0.71, "RPBE": 1.78}, "end": {"HSE06": 0.65, "HISS": 0.46, "LC-ωPBE": 0.44, "r²SCAN": 0.38, "r²SCAN+rVV10": 0.09, "RPBE": 1.43}}, "eV over the neutral passivated site alone and a free H atom": {"start": {"HSE06": 0.18, "HISS": 0.23, "LC-ωPBE": 0.33, "r²SCAN": 0.03, "r²SCAN+rVV10": -0.05, "RPBE": 0.18}, "top": {"HSE06": 0.81, "HISS": 1.0, "LC-ωPBE": 1.19, "r²SCAN": 0.6, "r²SCAN+rVV10": 0.53, "RPBE": 0.67}, "end": {"HSE06": 0.14, "HISS": 0.1, "LC-ωPBE": 0.11, "r²SCAN": -0.01, "r²SCAN+rVV10": -0.09, "RPBE": 0.32}}, "reaction_energy_between_the_separated_parts_eV": {"HSE06": 0.51, "HISS": 0.36, "LC-ωPBE": 0.34, "r²SCAN": 0.4, "r²SCAN+rVV10": 0.18, "RPBE": 1.11}, "agreement_of_the_functionals": {"spread_of_the_barrier": "0.37 eV, or 58% of HSE06's barrier", "all_give_the_reaction_energy_one_sign": false}, "paths": {"HSE06": {"distance_along_it_angstrom": [0.0, 0.74, 1.64, 2.61, 3.73, 4.65, 5.4], "uncorrected_energy_eV": [0.0, 0.02, 0.26, 0.63, -0.02, -0.04, -0.04], "lengths_angstrom": {"Si122–Cl232": [3.34, 3.22, 2.81, 2.2, 2.03, 2.03, 2.03], "Cl232–H233": [1.31, 1.31, 1.3, 1.52, 2.73, 2.84, 2.85]}}, "r²SCAN": {"distance_along_it_angstrom": [0.0, 0.72, 1.61, 2.29, 2.96, 3.59, 4.13], "uncorrected_energy_eV": [0.0, 0.07, 0.37, 0.57, 0.06, -0.03, -0.05], "lengths_angstrom": {"Si122–Cl232": [3.33, 3.12, 2.68, 2.23, 2.04, 2.04, 2.04], "Cl232–H233": [1.32, 1.31, 1.3, 1.5, 2.36, 2.75, 2.79]}}}, "hydrogen's_vibrations_in_r²SCAN": {"moving_atoms_with_all_others_held": ["H233"], "harmonic_modes_per_cm": {"start": [531, 691, 2395], "top": [245, 489, 716], "end": [203, 350, 354]}, "note": "The top's unstable mode needs atoms that are held here, so it isn't among these, and the top's zero-point term keeps a mode too many.", "zero_point_energy_to_add_eV": {"barrier": {"H": -0.134, "D": -0.095}, "reverse_barrier": {"H": 0.034, "D": 0.024}, "reaction_energy": {"H": -0.168, "D": -0.119}}}, "rates": {"about": "Estimates as (kT/h) exp(−barrier/kT), with any zero-point term above, and with no entropy or tunnelling. They are for atoms that already lie as at that end, so the supply of a reactant isn't in them. A barrier under 0.15 eV has none, nor has a path with no top between its ends, or an end that is held or that lies over a dip. The isotope ratio is from the harmonic partition functions of the modes above. An error of 0.1 eV is a factor of 18 at 125 °C, and of 6 at 400 °C.", "forward at 125 °C": {"log10_per_second": {"HSE06": 6.5, "HISS": 4.9, "LC-ωPBE": 3.7, "r²SCAN": 7.4, "r²SCAN+rVV10": 7.3, "RPBE": 8.4}, "spread_in_decades": 4.7, "rate_over_that_with_D_for_every_moving_H": 2.5}, "forward at 400 °C": {"log10_per_second": {"HSE06": 9.4, "HISS": 8.4, "LC-ωPBE": 7.7, "r²SCAN": 9.9, "r²SCAN+rVV10": 9.8, "RPBE": 10.5}, "spread_in_decades": 2.8, "rate_over_that_with_D_for_every_moving_H": 1.5}, "reverse at 125 °C": {"log10_per_second": {"HSE06": 3.9, "HISS": 1.1, "LC-ωPBE": -1.2, "r²SCAN": 4.8, "r²SCAN+rVV10": 4.6, "RPBE": 8.2}, "spread_in_decades": 9.4, "rate_over_that_with_D_for_every_moving_H": 0.9}, "reverse at 400 °C": {"log10_per_second": {"HSE06": 7.8, "HISS": 6.2, "LC-ωPBE": 4.8, "r²SCAN": 8.3, "r²SCAN+rVV10": 8.3, "RPBE": 10.3}, "spread_in_decades": 5.5, "rate_over_that_with_D_for_every_moving_H": 1.0}}, "electrons_in_HSE06": {"gap of Si₀.₇₅Ge₀.₂₅, eV": 0.9, "start": {"iao_charges": {"Cl232": -0.22, "H233": 0.24, "Si122": 1.03}, "hirshfeld_spins": {"Si122": 0.54, "Si113": 0.14}, "localised orbitals over the valence edge of Si₀.₇₅Ge₀.₂₅": [{"eV": -3.07, "spin": "down", "filling": 1.0, "largest_shares": {"Cl232": 0.38}}, {"eV": -0.05, "spin": "up", "filling": 1.0, "largest_shares": {"Si122": 0.41, "Si113": 0.15}}]}, "top": {"iao_charges": {"Cl232": -0.11, "H233": 0.03, "Si122": 1.16}, "hirshfeld_spins": {"H233": 0.31, "Si122": 0.2, "Cl232": 0.19, "Si113": 0.08}, "localised orbitals over the valence edge of Si₀.₇₅Ge₀.₂₅": [{"eV": 0.4, "spin": "up", "filling": 1.0, "largest_shares": {"H233": 0.31, "Si122": 0.19, "Cl232": 0.18, "Si113": 0.09}}]}, "end": {"iao_charges": {"Cl232": -0.27, "H233": 0.0, "Si122": 1.3}, "hirshfeld_spins": {"H233": 0.8}, "localised orbitals over the valence edge of Si₀.₇₅Ge₀.₂₅": [{"eV": -2.59, "spin": "up", "filling": 1.0, "largest_shares": {"H233": 0.28}}]}}, "ends_in_HSE06": {"start": [{"atom": "Cl232", "bonds_angstrom": {"H233": 1.307}}, {"atom": "H233", "bonds_angstrom": {"Cl232": 1.307}}, {"atom": "Si122", "bonds_angstrom": {"O228": 1.622, "O189": 1.63, "Si113": 2.338}, "bond_angles_degrees": [109.7, 111.8, 113.1]}], "end": [{"atom": "Cl232", "bonds_angstrom": {"Si122": 2.032}}, {"atom": "H233", "bonds_angstrom": {}}, {"atom": "Si122", "bonds_angstrom": {"O228": 1.603, "O189": 1.614, "Cl232": 2.032, "Si113": 2.307}, "bond_angles_degrees": [96.1, 104.8, 107.5, 111.9, 116.9, 117.0]}]}, "near_atoms_in_HSE06_angstrom": {"start": {"H233": [0.64, 0.03, 0.68], "Cl232": [0.09, 0.36, -0.46], "O163": [-1.84, -1.24, 0.83], "O128": [1.54, -0.02, 2.15], "H129": [1.16, -0.47, 2.91], "O177": [-2.17, 1.94, -1.49], "O190": [-1.17, 2.92, 0.77], "O222": [2.87, 1.43, -1.04], "Si132": [-2.48, 2.38, 0.03], "O191": [1.44, 3.18, 0.61], "Si122": [1.18, -2.1, -2.44], "Si130": [-2.14, -2.81, 0.58], "O228": [2.23, -0.91, -2.11], "Si156": [2.85, 2.49, 0.18], "Si140": [3.15, 0.26, 2.12], "Si154": [2.68, 0.61, -2.42], "O193": [-1.61, 0.1, -3.39], "O207": [-3.48, -0.32, -1.64], "O202": [-1.02, -3.85, 0.02], "O160": [3.86, -0.75, 1.09], "O167": [3.37, 1.74, 1.52], "O175": [-3.27, -2.82, -0.6], "O189": [1.8, -3.53, -1.97], "Si113": [0.53, -2.07, -4.69], "Si157": [2.69, -4.75, -2.54]}, "top, those over 0.1 Å from the start": {"H233": [0.0, 0.0, 0.0], "Cl232": [0.03, -1.04, -1.11], "O128": [1.47, 0.04, 2.02], "H129": [1.04, -0.79, 2.22], "O177": [-2.05, 1.82, -1.43], "O190": [-1.15, 2.77, 0.84], "O222": [2.7, 1.33, -1.01], "Si122": [1.36, -2.05, -2.54], "O228": [2.53, -0.94, -2.38], "Si140": [3.08, 0.2, 2.07], "Si154": [2.77, 0.65, -2.48], "O193": [-1.67, 0.09, -3.47]}, "end, those over 0.1 Å from the start": {"H233": [0.18, 0.59, -0.35], "Cl232": [-0.54, -1.79, -1.74], "O128": [1.51, 0.01, 1.97], "H129": [1.1, -0.85, 1.92], "O177": [-2.08, 1.85, -1.45], "O190": [-1.14, 2.76, 0.84], "O222": [2.75, 1.4, -1.01], "Si122": [1.29, -2.11, -2.58], "O193": [-1.71, 0.21, -3.56], "O202": [-1.01, -3.93, 0.17]}}, "other_routes_in_r²SCAN": ["Its top lies 0.06 eV over the given one's."], "run_times": ["r²SCAN relaxation in our DFT code (231 atoms): 51 s on 16 vCPUs (AMD EPYC).", "r²SCAN single point with a search for lower states in our DFT code, 2 runs (230 to 231 atoms): 155 to 397 s each on 16 vCPUs (AMD EPYC, Intel Xeon).", "sketches of the reaction's routes from a model of springs: 3 s on 2 vCPUs (Intel Xeon).", "searches for saddles and their ends with a learned potential, and not DFT (232 atoms): 20 s on one shared H100.", "r²SCAN single point in our DFT code, 3 runs (232 atoms): 140 to 373 s each on 16 vCPUs (AMD EPYC 9755, Intel Xeon).", "r²SCAN relaxation of a reaction's end in our DFT code, 8 runs (230 to 232 atoms): 114 to 542 s each on 16 vCPUs (AMD EPYC, Intel Xeon).", "search of the reaction's routes with the learned potential PET-MAD (232 atoms): 772 s on 16 vCPUs (AMD EPYC).", "r²SCAN elastic band in our DFT code (232 atoms): 3,277 s on 32 vCPUs (AMD EPYC).", "r²SCAN elastic band in our DFT code (232 atoms): 85 s on one H100.", "r²SCAN single point with a search for lower states in our DFT code, 4 runs (231 to 232 atoms): 12 to 15 s each on one H100.", "HSE06 relaxation in our DFT code (231 atoms): 279 s on 16 vCPUs (AMD EPYC).", "HSE06 single point with a search for lower states in our DFT code, 2 runs (230 to 231 atoms): 31 to 38 s each on one H200.", "HSE06 relaxation of a reaction's end in our DFT code, 3 runs (231 to 232 atoms): 21 to 38 s each on one H100.", "HSE06 elastic band in our DFT code (232 atoms): 264 s on one H100.", "HSE06 single point with a search for lower states in our DFT code, 4 runs (231 to 232 atoms): 34 to 47 s each on one H100.", "HSE06 relaxation of a reaction's end in our DFT code (230 atoms): 17 s on one H200.", "HISS single point with a search for lower states in our DFT code, 4 runs (231 to 232 atoms): 50 to 65 s each on one H100.", "HISS single point with a search for lower states in our DFT code, 2 runs (230 to 231 atoms): 48 to 55 s each on one H200.", "RPBE single point with a search for lower states in our DFT code, 4 runs (231 to 232 atoms): 10 to 14 s each on one H100.", "RPBE single point with a search for lower states in our DFT code, 2 runs (230 to 231 atoms): 116 to 192 s each on 16 vCPUs (AMD EPYC).", "r²SCAN+rVV10 single point with a search for lower states in our DFT code, 4 runs (231 to 232 atoms): 11 to 16 s each on one H100.", "r²SCAN+rVV10 single point with a search for lower states in our DFT code, 2 runs (230 to 231 atoms): 125 to 312 s each on 16 vCPUs (AMD EPYC, Intel Xeon).", "LC-ωPBE single point with a search for lower states in our DFT code, 3 runs (231 to 232 atoms): 69 to 102 s each on one H100.", "LC-ωPBE single point with a search for lower states in our DFT code, 2 runs (230 to 231 atoms): 74 to 93 s each on one H200.", "LC-ωPBE single point with a search for lower states in our DFT code (232 atoms): 5,836 s on 32 vCPUs (Intel Xeon).", "r²SCAN displacements of hydrogen in our DFT code, 3 runs (232 atoms): 468 to 823 s each on 16 vCPUs (AMD EPYC, Intel Xeon, Intel Xeon Platinum 8488C)."]}